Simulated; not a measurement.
{"what": "Modifying a surface, as before an etch: added O, on bare Pd(100)", "coverage": "16 O atoms in the cell, which is 13.2 per nm², or 1 for each (1×1) cell of the unreconstructed face", "series": "The coverage changes, through 1, 4, 8, 12, 16, 24 and 32 in the cell.", "method": "Plane-wave PAW DFT in our DFT code, with a smooth cutoff centred on 570 eV, a Γ-centred 3×3 mesh, a dipole correction, and Gaussian smearing of 0.2 eV, extrapolated to zero. Slabs and gases were relaxed in r²SCAN+rVV10. RPBE and rev-vdW-DF2 are single points on the r²SCAN+rVV10 structures and lattice, and of those only rev-vdW-DF2 has dispersion. The cell keeps the untreated lattice, so a modified layer can be strained. Energies have no zero-point, thermal or spin–orbit terms, and none is a barrier. Each slab's energy had a search for lower electronic states, spin-polarised ones included. Each gas is the lowest of a few shapes, in each functional's own lowest spin, which needn't be the measured ground state.", "starting_surface": "Pd₈₀, over 121.1 Å². The slab was cut from the bulk crystal, with 5 atomic layers. The lowest 2 are held at the bulk's places.", "search": "Basin hopping with short anneals, on the learned potentials PET-MAD-XS and PET-MAD-S (1.6), which have no spin, tried 34,353 structures, with the added atoms on the surface, in its bonds and beneath it. From the lowest, 200 more were tried on another learned potential. The lowest structures on like materials and at a lower coverage (repeated at other sites) were also tried here, first on a learned potential. The surface's own atoms could move, but none was added or lost. A structure didn't count if a molecule had come off, if two like added atoms had bonded, if one lay among the held atoms, or if it stood over 6 Å above the starting top. DFT calculated 20 of them and relaxed 6, with PET-MAD-S choosing the optimiser's steps. The lowest in this cell needn't be the real surface's form, nor one that it can reach.", "known_errors": "This kind's check against measurements passed for structures, and missed for energies and levels. In r²SCAN+rVV10, 25 bond lengths of adatoms on metals, Si and Ge were off by a mean 1.3% (0.03 Å), and the commonest site was right in all 30 layers, though for I on Ni(100) the lowest structure was a rebuilt one, and not the measured overlayer. It overbound H, O, Cl and I on metals by a mean 12% of the bond to the free atom (0.41 eV in 14 cases, against a mark of 8%), and by 28% in the four with a halogen. On those 14, rev-vdW-DF2 erred by 12% and RPBE by 5%. They take the lowest calculated coverage, which can be below the measured one. In r²SCAN+rVV10, eight changes of a work function, ionisation energy or electron affinity were off by a mean 38% (0.51 eV, against a mark of 25%), and 11 of 12 measured signs were right. The largest error was 87% (2.6 eV), for O on diamond, where the search found a rebuilt layer that the real surface needn't have. Against nine measured enthalpies of reactions among main-group gases, the bare electronic energies were off by a mean 2% (0.16 eV) in r²SCAN+rVV10, 8% in RPBE, 5% in rev-vdW-DF2 and 2% in HSE06. Against four of tungsten's fluorides, which also lack spin–orbit coupling, r²SCAN+rVV10 overbound by a mean 7% (0.9 eV). Removal energies haven't been checked against measurements, and aren't etch rates. They can jump by several eV between coverages, with how well the hole heals. Of about 1,600 whose remaining atoms another calculation also reached, a fifth were over 10% lower with the rest in its lowest known form. RPBE's removal energies can be far below the others'. In one test each on Si, TiN and HfO₂, relaxing the slabs in RPBE at its own volume raised them by 1, 5 and 19% (up to 0.65 eV), which closed under a fifth of that difference. A second search, twice as hard and from another seed, ended over 0.05 eV a cell above or below the first in 3 of 78 plain overlayers, and in 33 of 76 rebuilt layers. Those 33 differed by a median 3% of the mean reaction energy (0.04 eV), and four by over 10%. On the same structures and one k-point, VASP differed from our DFT code by a mean 0.7% in both 173 reaction energies (0.01 eV) and 100 removal energies (0.03 eV). Lower structures can still have been missed. A rebuilt layer's shift of levels depends on the structure that its search ended in, which all the methods share. In 76 such layers a second search moved it by a mean 22% (0.24 eV) in r²SCAN+rVV10, and by up to 2 eV, with a change of sign. It moved 78 plain overlayers' shifts by a mean 4%, and seven of those by 0.05 to 0.5 eV.", "doubts": ["Some of these results are doubtful; see the notes after them."], "lowest_structure_in_r²SCAN+rVV10": "Back bonds broken in the cell: 32. Added atoms that lie beneath a neighbour: 8. Atoms other than H, N, O, S and halogens that lie over 1.2 Å from the starting places that they best match: 8 Pd (up to 1.6 Å). With so many moved, another matching of the atoms could give far fewer broken and new bonds. New bonds among the surface's own atoms: 8 Pd–Pd.", "reaction_energies_eV (negative is downhill)": [{"reaction": "1/2 O₂(g) → O(surface)", "mean_from_the_starting_surface": {"r²SCAN+rVV10": -1.18, "RPBE": -0.5, "rev-vdW-DF2": -1.04}, "methods_on_its_sign": "they agree", "mean_from_12_to_16_in_the_cell": {"r²SCAN+rVV10": -0.93, "RPBE": 0.04, "rev-vdW-DF2": -0.63}}, {"reaction": "O(g) → O(surface)", "mean_from_the_starting_surface": {"r²SCAN+rVV10": -4.01, "RPBE": -3.39, "rev-vdW-DF2": -4.12}, "methods_on_its_sign": "they agree"}, {"reaction": "H₂O(g) → O(surface) + H₂(g)", "mean_from_the_starting_surface": {"r²SCAN+rVV10": 1.31, "RPBE": 1.86, "rev-vdW-DF2": 1.39}, "methods_on_its_sign": "they agree"}], "taking_off_an_atom": {"about": "The energy to take one atom of the surface into the gas, alone or with ligands from within 5 Å. PET-MAD-S ranked up to 12 unlike atoms that have enough within that reach, mostly with only their own and the nearest others, and DFT relaxed what the easiest of those left behind. That had no further search, so each value is an upper bound on its reaction's energy in this cell. A lone atom was taken from a modified site. Bonds and moves are net changes, since a like atom can drop into the hole. Only these products were tried.", "from_this_surface": [{"leaves_as": "Pd(g)", "its_unpaired_electrons_in_r²SCAN+rVV10": 0, "energy_eV": {"r²SCAN+rVV10": 5.24, "RPBE": 3.09, "rev-vdW-DF2": 4.31}, "methods_on_the_sign": "they agree", "bonds_cut": {"Pd–Pd": 6, "Pd–O": 4}, "atoms_tried": 2, "largest_move_of_the_rest_Å": 0.2, "doubts": ["Some of these results are doubtful; see the notes after them."], "notes_on_the_results": {"doubts": ["It's magnetic in r²SCAN+rVV10 (23.5 μB over all atoms) but hardly or not at all in RPBE, so that may be r²SCAN's known excess of magnetism.", "In RPBE the program warned of: unconfirmed state."]}}, {"leaves_as": "PdO(g)", "its_unpaired_electrons_in_r²SCAN+rVV10": 2, "energy_eV": {"r²SCAN+rVV10": 6.14, "RPBE": 3.67, "rev-vdW-DF2": 5.18}, "methods_on_the_sign": "they agree", "bonds_cut": {"Pd–Pd": 6, "Pd–O": 5}, "net_bonds_gained_by_the_rest": {"Pd–O": -1}, "its_ligands": "It had 1 of its 1 ligand already.", "atoms_tried": 2, "largest_move_of_the_rest_Å": 0.34, "doubts": ["Some of these results are doubtful; see the notes after them."], "notes_on_the_results": {"doubts": ["It's magnetic in r²SCAN+rVV10 (22.6 μB over all atoms) but hardly or not at all in RPBE, so that may be r²SCAN's known excess of magnetism.", "In r²SCAN+rVV10 the program warned of: unconfirmed state.", "In RPBE the program warned of: unconfirmed state.", "In rev-vdW-DF2 the program warned of: unconfirmed state."]}}], "from_the_starting_surface": [{"leaves_as": "Pd(g)", "its_unpaired_electrons_in_r²SCAN+rVV10": 0, "energy_eV": {"r²SCAN+rVV10": 5.07, "RPBE": 3.61, "rev-vdW-DF2": 4.66}, "methods_on_the_sign": "they agree", "bonds_cut": {"Pd–Pd": 8}, "atoms_tried": 1, "largest_move_of_the_rest_Å": 0.07, "doubts": ["Some of these results are doubtful; see the notes after them."], "notes_on_the_results": {"doubts": ["It's magnetic in r²SCAN+rVV10 (28.3 μB over all atoms) but hardly or not at all in RPBE, so that may be r²SCAN's known excess of magnetism.", "In r²SCAN+rVV10 the program warned of: unconfirmed state.", "In RPBE the program warned of: unconfirmed state.", "In rev-vdW-DF2 the program warned of: unconfirmed state."]}}]}, "the_modified_layer": {"about": "All in r²SCAN+rVV10, as means over each group. For the surface's own atoms, two numbers are the values before and after the modification. Bonds are judged by distance. A back bond joins two of the starting surface's atoms, other than H and terminal groups, and counts as broken once it's 25% longer or another atom has gone into it. ICOHP (more negative for a stronger covalent bond, and not a bond energy) and the bond order ICOBI come from our DFT code's own, still provisional projection, and compare only between bonds of the same elements. Bader's charges are left out where their basins are in doubt. Löwdin's depend on the projection, and show only trends.", "added_atoms": [{"atoms": "8 O, bonded to 5 Pd, with at least one of those over 0.6 Å above it", "height_over_those_Å": 0.09, "Bader_charge_e": -0.94, "Löwdin_charge_e": -0.79, "O–Pd": {"length_Å": 2.102, "range_Å": [1.97, 2.22], "ICOHP_eV": -2.09, "ICOBI": 0.26}}, {"atoms": "8 O, bonded to 3 Pd", "height_over_those_Å": 0.98, "Bader_charge_e": -0.77, "Löwdin_charge_e": -0.65, "O–Pd": {"length_Å": 1.95, "ICOHP_eV": -3.44, "ICOBI": 0.48}}], "lowest_and_highest_added_atom_over_the_starting_top_Å": [-0.3, 1.68], "mean_distance_to_the_nearest_like_added_atom_Å": {"O": 2.75}, "the_surface's_atoms": [{"atoms": "16 Pd, bonded to 2 O of the added atoms", "rise_Å": 0.24, "Bader_charge_e": [0.0, 0.4], "change_of_Löwdin_charge_e": 0.32, "size_of_the_Hirshfeld_moment_μB": [0.34, 0.24], "back_bonds_an_atom": {"before": 10.0, "kept": 7.5, "broken": 2.5, "new": {"Pd": 0.5}}, "kept_back_bonds": {"to": "Pd", "length_Å": [2.748, 2.813], "ICOHP_eV": [-0.91, -0.74], "ICOBI": [0.158, 0.138]}}, {"atoms": "8 Pd, bonded to 4 O of the added atoms", "rise_Å": 0.76, "Bader_charge_e": [-0.03, 0.9], "change_of_Löwdin_charge_e": 0.76, "size_of_the_Hirshfeld_moment_μB": [0.28, 0.04], "back_bonds_an_atom": {"before": 8.0, "kept": 6.0, "broken": 2.0, "new": {"Pd": 1.0}}, "kept_back_bonds": {"to": "Pd", "length_Å": [2.747, 2.956], "ICOHP_eV": [-0.98, -0.22], "ICOBI": [0.182, 0.048]}}], "broken_back_bonds_in_the_cell": 32, "the_cell's_net_and_summed_absolute_moments_μB": {"before": [28.15, 28.3], "after": [24.36, 24.6]}}, "levels_eV": {"work_function_before_and_after": {"r²SCAN+rVV10": [5.14, 6.22], "RPBE": [4.9, 5.79], "rev-vdW-DF2": [5.39, 6.24]}, "its_change": {"r²SCAN+rVV10": 1.08, "RPBE": 0.89, "rev-vdW-DF2": 0.86}}, "other_structures": {"others_that_r²SCAN+rVV10_relaxed_to_within_0.01_to_0.2_eV_a_cell": 0}, "structure": {"about": "Relaxed in r²SCAN+rVV10, in Cartesian Å, and without its 32 deepest atoms.", "cell": [[11.004, 0.0, 0.0], [0.0, 11.004, 0.0], [0.0, 0.0, 27.0]], "added": ["O 2.02 9.62 11.44", "O 2.02 6.87 11.44", "O 2.02 4.12 11.44", "O 2.02 1.37 11.44", "O 7.52 9.62 11.44", "O 7.52 4.12 11.44", "O 7.52 1.37 11.44", "O 7.52 6.87 11.44", "O 10.89 6.87 9.46", "O 10.89 1.37 9.46", "O 10.89 9.62 9.46", "O 10.89 4.12 9.46", "O 5.39 9.62 9.46", "O 5.39 1.37 9.46", "O 5.39 6.87 9.46", "O 5.39 4.12 9.46"], "others": ["Pd 0.98 5.50 10.52", "Pd 0.98 8.25 10.52", "Pd 0.98 11.00 10.52", "Pd 0.98 2.75 10.52", "Pd 6.49 11.00 10.52", "Pd 6.49 2.75 10.52", "Pd 6.49 8.25 10.52", "Pd 6.49 5.50 10.52", "Pd 3.62 9.62 10.34", "Pd 3.62 1.37 10.34", "Pd 3.62 4.12 10.34", "Pd 3.62 6.87 10.34", "Pd 9.12 1.37 10.34", "Pd 9.12 4.12 10.34", "Pd 9.12 6.87 10.34", "Pd 9.12 9.62 10.34", "Pd 8.25 8.25 7.96", "Pd 8.25 11.00 7.96", "Pd 8.25 5.50 7.96", "Pd 8.25 2.75 7.96", "Pd 2.75 5.50 7.96", "Pd 2.75 2.75 7.96", "Pd 2.75 8.25 7.96", "Pd 2.75 11.00 7.96", "Pd 11.00 8.25 7.73", "Pd 11.00 0.00 7.73", "Pd 5.50 8.25 7.73", "Pd 11.00 5.50 7.73", "Pd 5.50 0.00 7.73", "Pd 5.50 5.50 7.73", "Pd 5.50 2.75 7.73", "Pd 11.00 2.75 7.73", "Pd 6.90 4.13 5.89", "Pd 6.90 6.88 5.89", "Pd 1.40 6.88 5.89", "Pd 6.90 9.63 5.89", "Pd 1.40 9.63 5.89", "Pd 6.90 1.38 5.89", "Pd 1.40 1.38 5.89", "Pd 1.40 4.13 5.89", "Pd 9.60 9.63 5.87", "Pd 9.60 4.13 5.87", "Pd 9.60 6.88 5.87", "Pd 9.60 1.38 5.87", "Pd 4.10 4.13 5.87", "Pd 4.10 6.88 5.87", "Pd 4.10 9.63 5.87", "Pd 4.10 1.38 5.87"]}, "notes_on_the_results": {"doubts": ["It's magnetic in r²SCAN+rVV10 (24.6 μB over all atoms) but hardly or not at all in RPBE, so that may be r²SCAN's known excess of magnetism.", "In r²SCAN+rVV10 the program warned of: unconfirmed state.", "In RPBE the program warned of: unconfirmed state.", "In rev-vdW-DF2 the program warned of: unconfirmed state.", "Of the starting surface: It's magnetic in r²SCAN+rVV10 (28.3 μB over all atoms) but hardly or not at all in RPBE, so that may be r²SCAN's known excess of magnetism.", "Of the starting surface: In r²SCAN+rVV10 the program warned of: unconfirmed state.", "Of the starting surface: In RPBE the program warned of: unconfirmed state.", "Of the starting surface: In rev-vdW-DF2 the program warned of: unconfirmed state."]}, "run_times": ["r²SCAN+rVV10 relaxation of the starting surface in our DFT code, with other functionals' single points (80 atoms): 10,379 s on 16 vCPUs (Intel Xeon).", "r²SCAN+rVV10 relaxations of a gas in our DFT code, with other functionals' single points, 6 runs (1 to 3 atoms): 29 to 807 s each on 8 vCPUs (AMD EPYC).", "relaxations with the treatment undone, on the learned potential PET-MAD-S (1.6): 25 s on 32 vCPUs (Intel Xeon 6975P-C).", "r²SCAN+rVV10 relaxations of the surfaces that products leave behind, in our DFT code, with other functionals' single points, 2 runs (79 to 94 atoms): 2,116 to 9,400 s each on 32 vCPUs (AMD EPYC, AMD EPYC 9755).", "basin hopping on the learned potentials PET-MAD-XS and PET-MAD-S (1.6), 2 runs (96 atoms): 2,305 to 2,560 s each on 16 vCPUs (AMD EPYC).", "random changes to structures, with no calculation: 9 s on 4 vCPUs (AMD EPYC).", "relaxations with a learned potential, and not DFT, 2 runs (96 atoms): 1 to 28 s each on one shared H100.", "r²SCAN+rVV10 relaxations of a coverage's candidates in our DFT code, with other functionals' single points (96 atoms): 13,158 s on 32 vCPUs (AMD EPYC 9755)."]}